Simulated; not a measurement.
{"formula": "Ba2SrTc2N6", "space_group": "C2/m", "property": "refractive index and optical absorption", "method": {"name": "r²SCAN by independent particles, moved to HSE06's gap, without excitons, local fields, phonons or spin–orbit coupling", "program": "dft", "known_error": "In our tests on 54 crystals with direct gaps over 1.2 eV, it missed the refractive index measured below the gap by 3% on average, while Abbe numbers were about a quarter too high, and absorption near the edge was often only half the measured."}, "notes": ["The onsets share the error of HSE06's gap. In our tests on 150 semiconductors to which it gave 1 to 4 eV, HSE06 missed the measured gap by 0.3 eV on average, and was up to about 1 eV too narrow in ionic ones.", "Coordinates of k are in the reciprocal axes of the conventional cell.", "The remaining notes are on the crystal's structure and ground state.", "The gap in r²SCAN is typically 20 to 30% too narrow, by our tests."], "structure": {"cell": {"a": 10.874, "b": 6.229, "c": 7.314, "beta": 121.73}, "sites": [["Ba", "4i", 0.2104, 0, 0.6908], ["Sr", "2a", 0, 0, 0], ["Tc", "4i", 0.4696, 0, 0.3001], ["N", "4i", 0.2805, 0, 0.1335], ["N", "8j", 0.0599, 0.2657, 0.3004]], "relaxed_in": "r²SCAN", "starting_structure": "a calculated one from the Alexandria database"}, "values": {"refractive_index_at_long_wavelengths": 2.37, "electronic_permittivity": 5.62, "refractive_index_at_589_nm": 2.52, "refractive_index_at_589_nm_by_polarisation": {"at 9° from c": 2.25, "along b": 2.64, "nearly perpendicular to the bc plane": 2.65}, "birefringence_at_long_wavelengths": 0.351, "birefringence_at_589_nm": 0.402, "abbe_number": 11, "onset_of_direct_absorption_at_1_per_μm_eV": 2.89, "onset_above_band_gap_eV": 0.21, "onset_of_direct_absorption_at_10_per_μm_eV": 3.49, "direct_absorption_at_589_nm_per_μm": 0, "efficiency_of_an_ideal_solar_cell_0.5_μm_thick_by_direct_absorption_percent": 5.5}, "ground_state": {"method": "r²SCAN", "program": "dft", "energy_above_hull_meV_per_atom": 8, "magnetic_order": "none"}, "notes_on_the_results": {"notes": ["Every transition is moved up by 0.88 eV, which makes the least direct gap 2.87 eV, as in HSE06. The band gap in HSE06 is 2.68 eV, and without phonons nothing is absorbed between the two.", "The transition across r²SCAN's least direct gap, at a point near k = (1, 0.27, 0), is weak: its Kane energy 2|p|²/m is 0.13 eV, as a mean over polarisations. The first transition at that point whose mean Kane energy is 1 eV or more lies 2.68 eV higher.", "Some polarisation reaches 1 per μm at 2.87 eV, and at 2.95 eV all of them do, a spread of 0.08 eV. The first polarisation lies along a and the last nearly perpendicular to the ab plane, 78° apart.", "Up to 10 eV, the mean ε₂, smoothed by 0.1 eV, has peaks of 6.6 at 4.6 eV, 8.8 at 5.6 eV and 4.5 at 9.1 eV.", "Sunlight (AM1.5G) offers 4.2 mA/cm² above the band gap of 2.68 eV, of which a film 500 nm thick on a mirror, with no reflection at its front, absorbs 2.5 by direct transitions. With only the radiative loss of a perfect absorber with that gap, a film's efficiency would be 5.5%."]}, "run_times": {"this_property": ["HSE06 single point with band energies (11 atoms, 48 k-points, bands at 6 k-points): 19 s on 16 vCPUs (Intel Xeon).", "r²SCAN single point with independent-particle optics (11 atoms, 100 k-points, 112 bands, k·p interpolation between the k-points): 82 s on 4 vCPUs (Intel Xeon).", "r²SCAN single point with independent-particle optics (11 atoms, 100 k-points, 1 k-point for the optics, 43 empty bands): 32 s on 4 vCPUs (Intel Xeon).", "Together these used 13 vCPU-minutes."]}}